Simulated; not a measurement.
{"material": "amorphous Y₀.₇La₀.₃O₁.₅ on 4H-SiC", "family": "amorphous insulators on GaN and silicon carbide", "design": {"channel": "4H-SiC", "host": "Y", "guest": "La", "share": 0.3, "nitrogen": 0}, "what": "one periodic stack of partly crystallised Y₀.₇La₀.₃O₁.₅ and 4H-SiC(0001), with two interfaces", "formula": "La11Y25C120H24O66Si120", "method": "Quenched from the melt with the learned potential PET-MAD, and partly relaxed in r²SCAN with the channel's inner planes held. The barriers use this stack's line-up, HSE06 edges for the channel, and dielectric-dependent PBE0 edges for the vibrating glass. The channel is two mirrored halves, whose backs are capped with hydrogen and face each other across a gap.", "check_against_measurements": {"summary": "Barriers for holes were compared with 18 photoemission values from three groups, mostly of simple oxides on GaN. A change of insulator within one group's values was 0.63 eV off, against 1.03 eV for predicting no change, but among the metal oxides alone it was hardly better than predicting no change. Barriers for electrons failed the same check (1.6 eV off, no better than no change), and oxynitrides, the interface's own dipole and the other properties are unchecked.", "properties": {"barrier for holes": {"bar": "missed, with an error in a change of 0.63 eV, where 0.5 was allowed and predicting no change gives 1.03", "least_change_taken_as_resolved": "0.65 eV"}}, "failed": {"barrier for electrons": "an error in a change of 1.63 eV, against a bar of 0.50 and 1.60 for predicting no change"}}, "known_limit": "Against 12 measured cases on GaN and SiC, ten of this method's conduction edges were within about 0.8 eV, as often high as low. MgO's was about 3 eV too low, and that of an oxide of Al and Ti 1.5 eV too high. So a change in the barrier for electrons between insulators was no better than predicting none.", "caveats": ["By our own rule, a cell is partly crystallised if its cations' strongest Bragg peak is over half a perfect crystal's. Glassy ones have 0.15 to 0.4 of it, and some lie between.", "The hybrid's gaps of these glasses can miss those of real films by about 2 eV either way. Silica's is 9.9 eV against a measured 8.9 (Afanas'ev and Stesmans, 2000), and MgO's barriers on GaN are 2.3 eV for holes and 0.1 for electrons, against a measured 1.2 and 2.8 (Supardan and colleagues, 2019)."], "caution": "Some of these results are doubtful; see the notes after them.", "quench_ps": 13.8, "partly_crystallised": true, "strongest_bragg_peak_of_the_cations": 0.593, "barriers_ev": {"electrons": 0.431, "holes": 1.858}, "r2scan_gap_at_one_k_point_ev": 1.019, "largest_force_left_ev_angstrom": 0.121, "structure_from_learned_potential": {"lattice_angstrom": [[9.228, 5.328, 0.0], [-9.228, 5.328, 0.0], [0.0, 0.0, 45.554]], "sites_fractional": [["Si", 0.0021, 0.4972, 0.6026], ["Si", 0.165, 0.8334, 0.6041], ["Si", 0.996, 0.9976, 0.6012], ["Si", 0.1664, 0.3284, 0.6018], ["Si", 0.3338, 0.6688, 0.6048], ["Si", 0.3308, 0.1663, 0.6031], ["Si", 0.5039, 0.5055, 0.6032], ["Si", 0.6659, 0.8396, 0.6024], ["Si", 0.5006, 0.0021, 0.6021], ["Si", 0.67, 0.3342, 0.6032], ["Si", 0.8337, 0.6669, 0.6012], ["Si", 0.8358, 0.1673, 0.5966], ["C", 0.167, 0.6672, 0.5893], ["C", 0.3324, 0.0003, 0.5889], ["C", 0.1658, 0.1637, 0.5874], ["C", 0.3342, 0.5012, 0.5894], ["C", 0.4981, 0.8343, 0.5884], ["C", 0.5016, 0.3349, 0.5895], ["C", 0.6677, 0.671, 0.5882], ["C", 0.832, 0.9995, 0.5864], ["C", 0.667, 0.1682, 0.5875], ["C", 0.8348, 0.4989, 0.5883], ["C", 0.0006, 0.8326, 0.5878], ["C", 0.0032, 0.3342, 0.5868], ["Si", 0.1669, 0.6671, 0.5474], ["Si", 0.3326, 0.9996, 0.5471], ["Si", 0.1669, 0.1661, 0.5464], ["Si", 0.3338, 0.5007, 0.5473], ["Si", 0.4989, 0.8328, 0.5469], ["Si", 0.5002, 0.3337, 0.5473], ["Si", 0.6664, 0.6674, 0.5468], ["Si", 0.8329, 0.9996, 0.5455], ["Si", 0.6665, 0.167, 0.546], ["Si", 0.8335, 0.4997, 0.5467], ["Si", 0.0006, 0.8331, 0.5466], ["Si", 0.0008, 0.3337, 0.5457], ["C", 0.1667, 0.5, 0.5326], ["C", 0.3333, 0.8333, 0.5326], ["C", 0.1667, 1.0, 0.5326], ["C", 0.3333, 0.3333, 0.5326], ["C", 0.5, 0.6667, 0.5326], ["C", 0.5, 0.1667, 0.5326], ["C", 0.6667, 0.5, 0.5326], ["C", 0.8333, 0.8333, 0.5326], ["C", 0.6667, 1.0, 0.5326], ["C", 0.8333, 0.3333, 0.5326], ["C", 0.0, 0.6667, 0.5326], ["C", 0.0, 0.1667, 0.5326], ["Si", 0.1667, 0.5, 0.491], ["Si", 0.3333, 0.8333, 0.491], ["Si", 0.1667, 1.0, 0.491], ["Si", 0.3333, 0.3333, 0.491], ["Si", 0.5, 0.6667, 0.491], ["Si", 0.5, 0.1667, 0.491], ["Si", 0.6667, 0.5, 0.491], ["Si", 0.8333, 0.8333, 0.491], ["Si", 0.6667, 1.0, 0.491], ["Si", 0.8333, 0.3333, 0.491], ["Si", 0.0, 0.6667, 0.491], ["Si", 0.0, 0.1667, 0.491], ["C", 0.1667, 0.6667, 0.4772], ["C", 0.3333, 0.0, 0.4772], ["C", 0.1667, 0.1667, 0.4772], ["C", 0.3333, 0.5, 0.4772], ["C", 0.5, 0.8333, 0.4772], ["C", 0.5, 0.3333, 0.4772], ["C", 0.6667, 0.6667, 0.4772], ["C", 0.8333, 0.0, 0.4772], ["C", 0.6667, 0.1667, 0.4772], ["C", 0.8333, 0.5, 0.4772], ["C", 0.0, 0.8333, 0.4772], ["C", 0.0, 0.3333, 0.4772], ["Si", 0.1667, 0.6667, 0.4358], ["Si", 0.3333, 0.0, 0.4358], ["Si", 0.1667, 0.1667, 0.4358], ["Si", 0.3333, 0.5, 0.4358], ["Si", 0.5, 0.8333, 0.4358], ["Si", 0.5, 0.3333, 0.4358], ["Si", 0.6667, 0.6667, 0.4358], ["Si", 0.8333, 0.0, 0.4358], ["Si", 0.6667, 0.1667, 0.4358], ["Si", 0.8333, 0.5, 0.4358], ["Si", 0.0, 0.8333, 0.4358], ["Si", 0.0, 0.3333, 0.4358], ["C", 1.0, 0.5, 0.4221], ["C", 0.1667, 0.8333, 0.4221], ["C", 0.0, 0.0, 0.4221], ["C", 0.1667, 0.3333, 0.4221], ["C", 0.3333, 0.6667, 0.4221], ["C", 0.3333, 0.1667, 0.4221], ["C", 0.5, 0.5, 0.4221], ["C", 0.6667, 0.8333, 0.4221], ["C", 0.5, 1.0, 0.4221], ["C", 0.6667, 0.3333, 0.4221], ["C", 0.8333, 0.6667, 0.4221], ["C", 0.8333, 0.1667, 0.4221], ["Si", 1.0, 0.5, 0.3805], ["Si", 0.1667, 0.8333, 0.3805], ["Si", 0.0, 0.0, 0.3805], ["Si", 0.1667, 0.3333, 0.3805], ["Si", 0.3333, 0.6667, 0.3805], ["Si", 0.3333, 0.1667, 0.3805], ["Si", 0.5, 0.5, 0.3805], ["Si", 0.6667, 0.8333, 0.3805], ["Si", 0.5, 1.0, 0.3805], ["Si", 0.6667, 0.3333, 0.3805], ["Si", 0.8333, 0.6667, 0.3805], ["Si", 0.8333, 0.1667, 0.3805], ["C", 0.1667, 0.6667, 0.3666], ["C", 0.3333, 0.0, 0.3666], ["C", 0.1667, 0.1667, 0.3666], ["C", 0.3333, 0.5, 0.3666], ["C", 0.5, 0.8333, 0.3666], ["C", 0.5, 0.3333, 0.3666], ["C", 0.6667, 0.6667, 0.3666], ["C", 0.8333, 0.0, 0.3666], ["C", 0.6667, 0.1667, 0.3666], ["C", 0.8333, 0.5, 0.3666], ["C", 0.0, 0.8333, 0.3666], ["C", 0.0, 0.3333, 0.3666], ["H", 0.1667, 0.6667, 0.3432], ["H", 0.3333, 0.0, 0.3432], ["H", 0.1667, 0.1667, 0.3432], ["H", 0.3333, 0.5, 0.3432], ["H", 0.5, 0.8333, 0.3432], ["H", 0.5, 0.3333, 0.3432], ["H", 0.6667, 0.6667, 0.3432], ["H", 0.8333, 0.0, 0.3432], ["H", 0.6667, 0.1667, 0.3432], ["H", 0.8333, 0.5, 0.3432], ["H", 0.0, 0.8333, 0.3432], ["H", 0.0, 0.3333, 0.3432], ["Si", 0.001, 0.5078, 0.9998], ["Si", 0.1713, 0.8388, 0.0034], ["Si", 0.9996, 0.0039, 0.9997], ["Si", 0.1668, 0.3367, 0.9994], ["Si", 0.335, 0.6661, 0.9997], ["Si", 0.3314, 0.1686, 0.9993], ["Si", 0.5085, 0.5044, 0.9987], ["Si", 0.667, 0.8384, 0.9981], ["Si", 0.504, 0.0094, 0.0006], ["Si", 0.6717, 0.3412, 0.999], ["Si", 0.8426, 0.6766, 0.0007], ["Si", 0.8351, 0.1692, 0.9993], ["C", 0.1704, 0.6699, 0.0142], ["C", 0.3369, 0.0063, 0.0148], ["C", 0.1662, 0.1702, 0.0135], ["C", 0.3377, 0.5011, 0.0132], ["C", 0.5001, 0.837, 0.0131], ["C", 0.5013, 0.3354, 0.0132], ["C", 0.6709, 0.6728, 0.013], ["C", 0.8329, 0.0022, 0.0137], ["C", 0.6714, 0.1735, 0.0138], ["C", 0.8355, 0.5064, 0.0143], ["C", 0.0053, 0.8412, 0.0151], ["C", 0.0011, 0.3381, 0.0135], ["Si", 0.1673, 0.6671, 0.0555], ["Si", 0.3338, 0.001, 0.0558], ["Si", 0.1665, 0.1675, 0.0549], ["Si", 0.3343, 0.4998, 0.0548], ["Si", 0.5003, 0.8339, 0.0547], ["Si", 0.5002, 0.3338, 0.0547], ["Si", 0.6671, 0.6677, 0.0547], ["Si", 0.833, 0.0002, 0.0549], ["Si", 0.6678, 0.1681, 0.055], ["Si", 0.8332, 0.5006, 0.0552], ["Si", 0.0009, 0.8347, 0.056], ["Si", 0.9999, 0.3338, 0.0548], ["C", 0.1667, 0.5, 0.069], ["C", 0.3333, 0.8333, 0.069], ["C", 0.1667, 1.0, 0.069], ["C", 0.3333, 0.3333, 0.069], ["C", 0.5, 0.6667, 0.069], ["C", 0.5, 0.1667, 0.069], ["C", 0.6667, 0.5, 0.069], ["C", 0.8333, 0.8333, 0.069], ["C", 0.6667, 1.0, 0.069], ["C", 0.8333, 0.3333, 0.069], ["C", 0.0, 0.6667, 0.069], ["C", 0.0, 0.1667, 0.069], ["Si", 0.1667, 0.5, 0.1105], ["Si", 0.3333, 0.8333, 0.1105], ["Si", 0.1667, 1.0, 0.1105], ["Si", 0.3333, 0.3333, 0.1105], ["Si", 0.5, 0.6667, 0.1105], ["Si", 0.5, 0.1667, 0.1105], ["Si", 0.6667, 0.5, 0.1105], ["Si", 0.8333, 0.8333, 0.1105], ["Si", 0.6667, 1.0, 0.1105], ["Si", 0.8333, 0.3333, 0.1105], ["Si", 0.0, 0.6667, 0.1105], ["Si", 0.0, 0.1667, 0.1105], ["C", 0.1667, 0.6667, 0.1244], ["C", 0.3333, 0.0, 0.1244], ["C", 0.1667, 0.1667, 0.1244], ["C", 0.3333, 0.5, 0.1244], ["C", 0.5, 0.8333, 0.1244], ["C", 0.5, 0.3333, 0.1244], ["C", 0.6667, 0.6667, 0.1244], ["C", 0.8333, 0.0, 0.1244], ["C", 0.6667, 0.1667, 0.1244], ["C", 0.8333, 0.5, 0.1244], ["C", 0.0, 0.8333, 0.1244], ["C", 0.0, 0.3333, 0.1244], ["Si", 0.1667, 0.6667, 0.1658], ["Si", 0.3333, 0.0, 0.1658], ["Si", 0.1667, 0.1667, 0.1658], ["Si", 0.3333, 0.5, 0.1658], ["Si", 0.5, 0.8333, 0.1658], ["Si", 0.5, 0.3333, 0.1658], ["Si", 0.6667, 0.6667, 0.1658], ["Si", 0.8333, 0.0, 0.1658], ["Si", 0.6667, 0.1667, 0.1658], ["Si", 0.8333, 0.5, 0.1658], ["Si", 0.0, 0.8333, 0.1658], ["Si", 0.0, 0.3333, 0.1658], ["C", 1.0, 0.5, 0.1795], ["C", 0.1667, 0.8333, 0.1795], ["C", 0.0, 0.0, 0.1795], ["C", 0.1667, 0.3333, 0.1795], ["C", 0.3333, 0.6667, 0.1795], ["C", 0.3333, 0.1667, 0.1795], ["C", 0.5, 0.5, 0.1795], ["C", 0.6667, 0.8333, 0.1795], ["C", 0.5, 1.0, 0.1795], ["C", 0.6667, 0.3333, 0.1795], ["C", 0.8333, 0.6667, 0.1795], ["C", 0.8333, 0.1667, 0.1795], ["Si", 1.0, 0.5, 0.2211], ["Si", 0.1667, 0.8333, 0.2211], ["Si", 0.0, 0.0, 0.2211], ["Si", 0.1667, 0.3333, 0.2211], ["Si", 0.3333, 0.6667, 0.2211], ["Si", 0.3333, 0.1667, 0.2211], ["Si", 0.5, 0.5, 0.2211], ["Si", 0.6667, 0.8333, 0.2211], ["Si", 0.5, 1.0, 0.2211], ["Si", 0.6667, 0.3333, 0.2211], ["Si", 0.8333, 0.6667, 0.2211], ["Si", 0.8333, 0.1667, 0.2211], ["C", 0.1667, 0.6667, 0.2349], ["C", 0.3333, 0.0, 0.2349], ["C", 0.1667, 0.1667, 0.2349], ["C", 0.3333, 0.5, 0.2349], ["C", 0.5, 0.8333, 0.2349], ["C", 0.5, 0.3333, 0.2349], ["C", 0.6667, 0.6667, 0.2349], ["C", 0.8333, 0.0, 0.2349], ["C", 0.6667, 0.1667, 0.2349], ["C", 0.8333, 0.5, 0.2349], ["C", 0.0, 0.8333, 0.2349], ["C", 0.0, 0.3333, 0.2349], ["H", 0.1667, 0.6667, 0.2584], ["H", 0.3333, 0.0, 0.2584], ["H", 0.1667, 0.1667, 0.2584], ["H", 0.3333, 0.5, 0.2584], ["H", 0.5, 0.8333, 0.2584], ["H", 0.5, 0.3333, 0.2584], ["H", 0.6667, 0.6667, 0.2584], ["H", 0.8333, 0.0, 0.2584], ["H", 0.6667, 0.1667, 0.2584], ["H", 0.8333, 0.5, 0.2584], ["H", 0.0, 0.8333, 0.2584], ["H", 0.0, 0.3333, 0.2584], ["Y", 0.6042, 0.9185, 0.7376], ["O", 0.0941, 0.8111, 0.7507], ["O", 0.3242, 0.1686, 0.639], ["O", 0.164, 0.8356, 0.6402], ["Y", 0.9907, 0.3565, 0.9368], ["O", 0.165, 0.4327, 0.9043], ["O", 0.5193, 0.5176, 0.6394], ["Y", 0.25, 0.2132, 0.8071], ["O", 0.3669, 0.3154, 0.9043], ["O", 0.2972, 0.0249, 0.6956], ["O", 0.5771, 0.0038, 0.6964], ["O", 0.9172, 0.1906, 0.9011], ["Y", 0.1418, 0.2227, 0.8839], ["O", 0.5497, 0.6988, 0.7702], ["La", 0.3232, 0.9782, 0.8614], ["O", 0.932, 0.8263, 0.6905], ["La", 0.0938, 0.8046, 0.8005], ["O", 0.3204, 0.0196, 0.8046], ["O", 0.7979, 0.9947, 0.8484], ["O", 0.6323, 0.7519, 0.7117], ["La", 0.4992, 0.2078, 0.9302], ["O", 0.305, 0.9542, 0.914], ["O", 0.5585, 0.1989, 0.7532], ["Y", 0.5942, 0.8135, 0.8687], ["O", 0.9549, 0.7043, 0.9084], ["O", 0.6264, 0.9971, 0.8993], ["Y", 0.8301, 0.9929, 0.9292], ["O", 0.7379, 0.7814, 0.9016], ["O", 0.6713, 0.8585, 0.6378], ["Y", 0.9022, 0.5569, 0.8715], ["O", 0.6601, 0.8454, 0.9625], ["Y", 0.3236, 0.027, 0.742], ["O", 0.7613, 0.5963, 0.844], ["Y", 0.429, 0.7656, 0.7986], ["O", 0.8493, 0.3551, 0.6966], ["O", 0.0013, 0.478, 0.638], ["Y", 0.5011, 0.5398, 0.7314], ["O", 0.2182, 0.1485, 0.7592], ["La", 0.4433, 0.847, 0.9316], ["O", 0.8473, 0.0215, 0.75], ["Y", 0.9957, 0.4025, 0.8026], ["O", 0.0864, 0.7618, 0.852], ["Y", 0.3534, 0.8737, 0.6704], ["O", 0.555, 0.1888, 0.8549], ["Y", 0.565, 0.1706, 0.8011], ["O", 0.6056, 0.9802, 0.7891], ["O", 0.379, 0.3991, 0.6952], ["Y", 0.1679, 0.6337, 0.7419], ["O", 0.3315, 0.6515, 0.9641], ["O", 0.0038, 0.5209, 0.9648], ["La", 0.21, 0.4542, 0.6755], ["O", 0.7859, 0.2242, 0.8156], ["O", 0.1814, 0.6652, 0.6949], ["Y", 0.8286, 0.0346, 0.7991], ["O", 0.8402, 0.1659, 0.9635], ["O", 0.1524, 0.0716, 0.8475], ["O", 0.0518, 0.2368, 0.7936], ["O", 0.676, 0.3535, 0.9636], ["Y", 0.0858, 0.2312, 0.7411], ["La", 0.9474, 0.5995, 0.6724], ["Y", 0.7356, 0.603, 0.9297], ["O", 0.3724, 0.8351, 0.7521], ["O", 0.0333, 0.0076, 0.9057], ["O", 0.4964, 0.3545, 0.8093], ["O", 0.4272, 0.6604, 0.8997], ["O", 0.0609, 0.1872, 0.6955], ["O", 0.5137, 0.0164, 0.6377], ["La", 0.7514, 0.1612, 0.6649], ["O", 0.5257, 0.5102, 0.9626], ["La", 0.8741, 0.8147, 0.7382], ["La", 0.5217, 0.4081, 0.8596], ["O", 0.8788, 0.8377, 0.8007], ["O", 0.1546, 0.3119, 0.6368], ["Y", 0.503, 0.3418, 0.6667], ["O", 0.3204, 0.1553, 0.964], ["Y", 0.6599, 0.6179, 0.8006], ["O", 0.6814, 0.5047, 0.6969], ["O", 0.1864, 0.6298, 0.8023], ["La", 0.9278, 0.8649, 0.8626], ["Y", 0.3481, 0.4818, 0.9329], ["O", 0.992, 0.996, 0.9642], ["O", 0.8304, 0.6604, 0.6368], ["Y", 0.7108, 0.7268, 0.667], ["Y", 0.0925, 0.8901, 0.9367], ["O", 0.6968, 0.4249, 0.8992], ["O", 0.6754, 0.3247, 0.6393], ["O", 0.9746, 0.9878, 0.6359], ["O", 0.2399, 0.4725, 0.7383], ["O", 0.269, 0.3688, 0.8466], ["O", 0.9796, 0.4186, 0.8544], ["O", 0.7061, 0.5637, 0.7565], ["Y", 0.7433, 0.3938, 0.7343], ["Y", 0.7682, 0.1783, 0.8647], ["O", 0.5171, 0.6527, 0.8325], ["O", 0.5032, 0.0277, 0.9654], ["O", 0.408, 0.8269, 0.8478], ["O", 0.8727, 0.7018, 0.9658], ["Y", 0.1214, 0.0465, 0.6711], ["La", 0.2468, 0.5668, 0.8593], ["O", 0.9432, 0.4673, 0.7613], ["O", 0.3351, 0.6756, 0.6407], ["O", 0.1619, 0.3419, 0.9634]]}, "structure_after_r2scan": {"lattice_angstrom": [[9.228, 5.328, 0.0], [-9.228, 5.328, 0.0], [0.0, 0.0, 45.554]], "sites_fractional": [["Si", 0.0008, 0.4965, 0.6019], ["Si", 0.1637, 0.8313, 0.6036], ["Si", 0.9972, 0.9973, 0.6009], ["Si", 0.1658, 0.3267, 0.6011], ["Si", 0.3317, 0.6649, 0.6044], ["Si", 0.3287, 0.1631, 0.6027], ["Si", 0.5025, 0.5021, 0.6028], ["Si", 0.6644, 0.8368, 0.6023], ["Si", 0.4969, 0.9974, 0.6022], ["Si", 0.67, 0.3333, 0.6031], ["Si", 0.833, 0.6654, 0.6011], ["Si", 0.8353, 0.1664, 0.5917], ["C", 0.1662, 0.6654, 0.589], ["C", 0.3316, 0.9983, 0.5886], ["C", 0.1651, 0.1626, 0.587], ["C", 0.3334, 0.499, 0.5891], ["C", 0.497, 0.8317, 0.5884], ["C", 0.5006, 0.3321, 0.5894], ["C", 0.6668, 0.6694, 0.5882], ["C", 0.8314, 0.9982, 0.5865], ["C", 0.6662, 0.1654, 0.5881], ["C", 0.8338, 0.4979, 0.588], ["C", 0.9995, 0.8315, 0.5877], ["C", 0.0021, 0.333, 0.5865], ["Si", 0.1668, 0.667, 0.5473], ["Si", 0.3321, 0.9988, 0.5471], ["Si", 0.1671, 0.1657, 0.5463], ["Si", 0.3339, 0.5002, 0.5473], ["Si", 0.4983, 0.8319, 0.547], ["Si", 0.5001, 0.3335, 0.5473], ["Si", 0.6661, 0.667, 0.5468], ["Si", 0.8329, 0.9986, 0.5451], ["Si", 0.6656, 0.1664, 0.5455], ["Si", 0.8333, 0.5, 0.5467], ["Si", 0.0008, 0.8329, 0.5467], ["Si", 0.0013, 0.3343, 0.5451], ["C", 0.1667, 0.5, 0.5326], ["C", 0.3333, 0.8333, 0.5326], ["C", 0.1667, 1.0, 0.5326], ["C", 0.3333, 0.3333, 0.5326], ["C", 0.5, 0.6667, 0.5326], ["C", 0.5, 0.1667, 0.5326], ["C", 0.6667, 0.5, 0.5326], ["C", 0.8333, 0.8333, 0.5326], ["C", 0.6667, 1.0, 0.5326], ["C", 0.8333, 0.3333, 0.5326], ["C", 0.0, 0.6667, 0.5326], ["C", 0.0, 0.1667, 0.5326], ["Si", 0.1667, 0.5, 0.491], ["Si", 0.3333, 0.8333, 0.491], ["Si", 0.1667, 1.0, 0.491], ["Si", 0.3333, 0.3333, 0.491], ["Si", 0.5, 0.6667, 0.491], ["Si", 0.5, 0.1667, 0.491], ["Si", 0.6667, 0.5, 0.491], ["Si", 0.8333, 0.8333, 0.491], ["Si", 0.6667, 1.0, 0.491], ["Si", 0.8333, 0.3333, 0.491], ["Si", 0.0, 0.6667, 0.491], ["Si", 0.0, 0.1667, 0.491], ["C", 0.1667, 0.6667, 0.4772], ["C", 0.3333, 0.0, 0.4772], ["C", 0.1667, 0.1667, 0.4772], ["C", 0.3333, 0.5, 0.4772], ["C", 0.5, 0.8333, 0.4772], ["C", 0.5, 0.3333, 0.4772], ["C", 0.6667, 0.6667, 0.4772], ["C", 0.8333, 0.0, 0.4772], ["C", 0.6667, 0.1667, 0.4772], ["C", 0.8333, 0.5, 0.4772], ["C", 0.0, 0.8333, 0.4772], ["C", 0.0, 0.3333, 0.4772], ["Si", 0.1667, 0.6667, 0.4358], ["Si", 0.3333, 0.0, 0.4358], ["Si", 0.1667, 0.1667, 0.4358], ["Si", 0.3333, 0.5, 0.4358], ["Si", 0.5, 0.8333, 0.4358], ["Si", 0.5, 0.3333, 0.4358], ["Si", 0.6667, 0.6667, 0.4358], ["Si", 0.8333, 0.0, 0.4358], ["Si", 0.6667, 0.1667, 0.4358], ["Si", 0.8333, 0.5, 0.4358], ["Si", 0.0, 0.8333, 0.4358], ["Si", 0.0, 0.3333, 0.4358], ["C", 1.0, 0.5, 0.4221], ["C", 0.1667, 0.8333, 0.4221], ["C", 0.0, 0.0, 0.4221], ["C", 0.1667, 0.3333, 0.4221], ["C", 0.3333, 0.6667, 0.4221], ["C", 0.3333, 0.1667, 0.4221], ["C", 0.5, 0.5, 0.4221], ["C", 0.6667, 0.8333, 0.4221], ["C", 0.5, 1.0, 0.4221], ["C", 0.6667, 0.3333, 0.4221], ["C", 0.8333, 0.6667, 0.4221], ["C", 0.8333, 0.1667, 0.4221], ["Si", 1.0, 0.5, 0.3805], ["Si", 0.1667, 0.8333, 0.3805], ["Si", 0.0, 0.0, 0.3805], ["Si", 0.1667, 0.3333, 0.3805], ["Si", 0.3333, 0.6667, 0.3805], ["Si", 0.3333, 0.1667, 0.3805], ["Si", 0.5, 0.5, 0.3805], ["Si", 0.6667, 0.8333, 0.3805], ["Si", 0.5, 1.0, 0.3805], ["Si", 0.6667, 0.3333, 0.3805], ["Si", 0.8333, 0.6667, 0.3805], ["Si", 0.8333, 0.1667, 0.3805], ["C", 0.1667, 0.6667, 0.3666], ["C", 0.3333, 0.0, 0.3666], ["C", 0.1667, 0.1667, 0.3666], ["C", 0.3333, 0.5, 0.3666], ["C", 0.5, 0.8333, 0.3666], ["C", 0.5, 0.3333, 0.3666], ["C", 0.6667, 0.6667, 0.3666], ["C", 0.8333, 0.0, 0.3666], ["C", 0.6667, 0.1667, 0.3666], ["C", 0.8333, 0.5, 0.3666], ["C", 0.0, 0.8333, 0.3666], ["C", 0.0, 0.3333, 0.3666], ["H", 0.1667, 0.6667, 0.3432], ["H", 0.3333, 0.0, 0.3432], ["H", 0.1667, 0.1667, 0.3432], ["H", 0.3333, 0.5, 0.3432], ["H", 0.5, 0.8333, 0.3432], ["H", 0.5, 0.3333, 0.3432], ["H", 0.6667, 0.6667, 0.3432], ["H", 0.8333, 0.0, 0.3432], ["H", 0.6667, 0.1667, 0.3432], ["H", 0.8333, 0.5, 0.3432], ["H", 0.0, 0.8333, 0.3432], ["H", 0.0, 0.3333, 0.3432], ["Si", 0.9974, 0.503, 0.9992], ["Si", 0.169, 0.8347, 0.0095], ["Si", 0.9977, 0.0026, 0.9992], ["Si", 0.1642, 0.3337, 0.9992], ["Si", 0.3338, 0.6626, 0.9995], ["Si", 0.3277, 0.1658, 0.9992], ["Si", 0.5053, 0.5007, 0.9984], ["Si", 0.6643, 0.8347, 0.9981], ["Si", 0.5022, 0.0054, 0.0003], ["Si", 0.6683, 0.3371, 0.9984], ["Si", 0.8393, 0.6717, 0.0002], ["Si", 0.832, 0.1649, 0.9991], ["C", 0.1678, 0.6663, 0.0138], ["C", 0.3345, 0.0029, 0.0146], ["C", 0.1639, 0.1676, 0.0134], ["C", 0.3355, 0.4983, 0.0131], ["C", 0.498, 0.834, 0.013], ["C", 0.4988, 0.332, 0.0128], ["C", 0.6693, 0.6697, 0.0126], ["C", 0.8311, 0.999, 0.0135], ["C", 0.6689, 0.1703, 0.0134], ["C", 0.8332, 0.5028, 0.0138], ["C", 0.0032, 0.8381, 0.0146], ["C", 0.9987, 0.3352, 0.0131], ["Si", 0.1668, 0.6655, 0.0561], ["Si", 0.3342, 0.0013, 0.0564], ["Si", 0.1659, 0.1673, 0.0548], ["Si", 0.3343, 0.4992, 0.0547], ["Si", 0.5002, 0.8333, 0.0546], ["Si", 0.4995, 0.3333, 0.0545], ["Si", 0.6666, 0.6667, 0.0545], ["Si", 0.8327, 0.9999, 0.0548], ["Si", 0.6677, 0.1675, 0.0548], ["Si", 0.8323, 0.4994, 0.0549], ["Si", 0.9997, 0.8343, 0.0564], ["Si", 0.999, 0.333, 0.0546], ["C", 0.1667, 0.5, 0.069], ["C", 0.3333, 0.8333, 0.069], ["C", 0.1667, 1.0, 0.069], ["C", 0.3333, 0.3333, 0.069], ["C", 0.5, 0.6667, 0.069], ["C", 0.5, 0.1667, 0.069], ["C", 0.6667, 0.5, 0.069], ["C", 0.8333, 0.8333, 0.069], ["C", 0.6667, 1.0, 0.069], ["C", 0.8333, 0.3333, 0.069], ["C", 0.0, 0.6667, 0.069], ["C", 0.0, 0.1667, 0.069], ["Si", 0.1667, 0.5, 0.1105], ["Si", 0.3333, 0.8333, 0.1105], ["Si", 0.1667, 1.0, 0.1105], ["Si", 0.3333, 0.3333, 0.1105], ["Si", 0.5, 0.6667, 0.1105], ["Si", 0.5, 0.1667, 0.1105], ["Si", 0.6667, 0.5, 0.1105], ["Si", 0.8333, 0.8333, 0.1105], ["Si", 0.6667, 1.0, 0.1105], ["Si", 0.8333, 0.3333, 0.1105], ["Si", 0.0, 0.6667, 0.1105], ["Si", 0.0, 0.1667, 0.1105], ["C", 0.1667, 0.6667, 0.1244], ["C", 0.3333, 0.0, 0.1244], ["C", 0.1667, 0.1667, 0.1244], ["C", 0.3333, 0.5, 0.1244], ["C", 0.5, 0.8333, 0.1244], ["C", 0.5, 0.3333, 0.1244], ["C", 0.6667, 0.6667, 0.1244], ["C", 0.8333, 0.0, 0.1244], ["C", 0.6667, 0.1667, 0.1244], ["C", 0.8333, 0.5, 0.1244], ["C", 0.0, 0.8333, 0.1244], ["C", 0.0, 0.3333, 0.1244], ["Si", 0.1667, 0.6667, 0.1658], ["Si", 0.3333, 0.0, 0.1658], ["Si", 0.1667, 0.1667, 0.1658], ["Si", 0.3333, 0.5, 0.1658], ["Si", 0.5, 0.8333, 0.1658], ["Si", 0.5, 0.3333, 0.1658], ["Si", 0.6667, 0.6667, 0.1658], ["Si", 0.8333, 0.0, 0.1658], ["Si", 0.6667, 0.1667, 0.1658], ["Si", 0.8333, 0.5, 0.1658], ["Si", 0.0, 0.8333, 0.1658], ["Si", 0.0, 0.3333, 0.1658], ["C", 1.0, 0.5, 0.1795], ["C", 0.1667, 0.8333, 0.1795], ["C", 0.0, 0.0, 0.1795], ["C", 0.1667, 0.3333, 0.1795], ["C", 0.3333, 0.6667, 0.1795], ["C", 0.3333, 0.1667, 0.1795], ["C", 0.5, 0.5, 0.1795], ["C", 0.6667, 0.8333, 0.1795], ["C", 0.5, 1.0, 0.1795], ["C", 0.6667, 0.3333, 0.1795], ["C", 0.8333, 0.6667, 0.1795], ["C", 0.8333, 0.1667, 0.1795], ["Si", 1.0, 0.5, 0.2211], ["Si", 0.1667, 0.8333, 0.2211], ["Si", 0.0, 0.0, 0.2211], ["Si", 0.1667, 0.3333, 0.2211], ["Si", 0.3333, 0.6667, 0.2211], ["Si", 0.3333, 0.1667, 0.2211], ["Si", 0.5, 0.5, 0.2211], ["Si", 0.6667, 0.8333, 0.2211], ["Si", 0.5, 1.0, 0.2211], ["Si", 0.6667, 0.3333, 0.2211], ["Si", 0.8333, 0.6667, 0.2211], ["Si", 0.8333, 0.1667, 0.2211], ["C", 0.1667, 0.6667, 0.2349], ["C", 0.3333, 0.0, 0.2349], ["C", 0.1667, 0.1667, 0.2349], ["C", 0.3333, 0.5, 0.2349], ["C", 0.5, 0.8333, 0.2349], ["C", 0.5, 0.3333, 0.2349], ["C", 0.6667, 0.6667, 0.2349], ["C", 0.8333, 0.0, 0.2349], ["C", 0.6667, 0.1667, 0.2349], ["C", 0.8333, 0.5, 0.2349], ["C", 0.0, 0.8333, 0.2349], ["C", 0.0, 0.3333, 0.2349], ["H", 0.1667, 0.6667, 0.2584], ["H", 0.3333, 0.0, 0.2584], ["H", 0.1667, 0.1667, 0.2584], ["H", 0.3333, 0.5, 0.2584], ["H", 0.5, 0.8333, 0.2584], ["H", 0.5, 0.3333, 0.2584], ["H", 0.6667, 0.6667, 0.2584], ["H", 0.8333, 0.0, 0.2584], ["H", 0.6667, 0.1667, 0.2584], ["H", 0.8333, 0.5, 0.2584], ["H", 0.0, 0.8333, 0.2584], ["H", 0.0, 0.3333, 0.2584], ["Y", 0.5903, 0.8946, 0.7378], ["O", 0.0801, 0.7866, 0.7505], ["O", 0.3187, 0.162, 0.6385], ["O", 0.1619, 0.8327, 0.6397], ["Y", 0.9825, 0.3447, 0.9368], ["O", 0.1538, 0.4148, 0.9038], ["O", 0.5182, 0.5114, 0.6389], ["Y", 0.2357, 0.19, 0.8067], ["O", 0.3572, 0.3027, 0.9036], ["O", 0.2909, 0.0091, 0.6958], ["O", 0.565, 0.9796, 0.696], ["O", 0.9062, 0.1752, 0.9009], ["Y", 0.1301, 0.2062, 0.8834], ["O", 0.538, 0.6777, 0.7698], ["La", 0.3117, 0.9569, 0.8615], ["O", 0.9196, 0.8102, 0.6902], ["La", 0.0795, 0.7803, 0.8005], ["O", 0.307, 0.9964, 0.8034], ["O", 0.7872, 0.9729, 0.848], ["O", 0.6164, 0.7288, 0.7112], ["La", 0.4889, 0.1971, 0.9301], ["O", 0.2934, 0.9395, 0.9145], ["O", 0.5452, 0.1733, 0.7529], ["Y", 0.5814, 0.7929, 0.8684], ["O", 0.943, 0.6899, 0.9075], ["O", 0.6158, 0.9795, 0.8982], ["Y", 0.8199, 0.9786, 0.9289], ["O", 0.7242, 0.7613, 0.9015], ["O", 0.6729, 0.8578, 0.6379], ["Y", 0.8906, 0.5355, 0.8715], ["O", 0.6533, 0.8384, 0.9624], ["Y", 0.3097, 0.0029, 0.7423], ["O", 0.7526, 0.5741, 0.843], ["Y", 0.416, 0.7443, 0.798], ["O", 0.8315, 0.3275, 0.6958], ["O", 0.9995, 0.4741, 0.6371], ["Y", 0.4865, 0.5177, 0.7314], ["O", 0.2083, 0.1299, 0.7583], ["La", 0.4378, 0.8375, 0.9319], ["O", 0.8338, 0.9975, 0.7491], ["Y", 0.9819, 0.3771, 0.8021], ["O", 0.0765, 0.7365, 0.8519], ["Y", 0.3407, 0.8547, 0.67], ["O", 0.541, 0.1684, 0.854], ["Y", 0.5515, 0.1472, 0.8009], ["O", 0.5928, 0.9575, 0.788], ["O", 0.3751, 0.3917, 0.6934], ["Y", 0.1532, 0.6099, 0.7419], ["O", 0.3255, 0.6446, 0.964], ["O", 0.0031, 0.5162, 0.964], ["La", 0.1983, 0.4396, 0.6756], ["O", 0.7725, 0.1985, 0.8148], ["O", 0.1648, 0.645, 0.6947], ["Y", 0.8156, 0.0101, 0.7984], ["O", 0.8346, 0.1572, 0.9631], ["O", 0.1409, 0.0487, 0.8471], ["O", 0.0373, 0.2114, 0.7924], ["O", 0.6716, 0.3488, 0.9627], ["Y", 0.0722, 0.2087, 0.7405], ["La", 0.926, 0.5731, 0.6723], ["Y", 0.7276, 0.5847, 0.9302], ["O", 0.3588, 0.8106, 0.7516], ["O", 0.021, 0.99, 0.9051], ["O", 0.4818, 0.3329, 0.8087], ["O", 0.4121, 0.6474, 0.8994], ["O", 0.0536, 0.1708, 0.6947], ["O", 0.5061, 0.0086, 0.6378], ["La", 0.7368, 0.1312, 0.6655], ["O", 0.5196, 0.5035, 0.9622], ["La", 0.8585, 0.7887, 0.7381], ["La", 0.5101, 0.3898, 0.8589], ["O", 0.8642, 0.8138, 0.7991], ["O", 0.1491, 0.3093, 0.6358], ["Y", 0.4965, 0.329, 0.6658], ["O", 0.3124, 0.1453, 0.964], ["Y", 0.6461, 0.5944, 0.8001], ["O", 0.6767, 0.4879, 0.6964], ["O", 0.1722, 0.605, 0.8005], ["La", 0.9156, 0.8437, 0.8626], ["Y", 0.3398, 0.4711, 0.9325], ["O", 0.9877, 0.9892, 0.9638], ["O", 0.8272, 0.6565, 0.6367], ["Y", 0.6973, 0.712, 0.6667], ["Y", 0.0798, 0.8776, 0.9358], ["O", 0.6864, 0.407, 0.8989], ["O", 0.6759, 0.3222, 0.639], ["O", 0.9746, 0.9894, 0.6355], ["O", 0.2261, 0.4496, 0.7372], ["O", 0.2509, 0.3466, 0.8454], ["O", 0.9653, 0.3968, 0.8532], ["O", 0.6875, 0.536, 0.7561], ["Y", 0.7283, 0.3681, 0.7342], ["Y", 0.7571, 0.1584, 0.8641], ["O", 0.5055, 0.6296, 0.8325], ["O", 0.496, 0.0206, 0.9651], ["O", 0.3968, 0.8071, 0.8463], ["O", 0.872, 0.6972, 0.9652], ["Y", 0.1129, 0.0254, 0.6712], ["La", 0.2333, 0.548, 0.8586], ["O", 0.9274, 0.4389, 0.7606], ["O", 0.3317, 0.6686, 0.6403], ["O", 0.1571, 0.3352, 0.9631]]}, "definitions": "The barrier for holes is the channel's valence edge less the insulator's, and that for electrons is the insulator's conduction edge less the channel's. By our own rule, the glass's valence edge passes over one filled level for every 20 anions, which in oxides usually puts it 0.2 to 0.7 eV under the highest, and with nitrogen can put it further. Its conduction edge passes over up to as many empty levels that are spread over fewer than ten atoms.", "notes_on_the_results": {"caveats": ["Half or more of this design's stacks partly crystallised, so its mean barriers aren't those of a wholly amorphous insulator."]}, "run_times": ["r²SCAN and HSE06 on the channel's crystal (8 atoms): 8 s on 16 vCPUs (Intel Xeon).", "melt, quench and vibrations of the glass with PET-MAD, 6 runs (100 atoms): 832 to 2,597 s each on 4 vCPUs (AMD EPYC, Intel Xeon).", "r²SCAN relaxation of the glass in the DFT code, 6 runs (100 atoms): 227 to 1,230 s each on 16 vCPUs (AMD EPYC, Intel Xeon).", "levels of the glass in the DFT code, once with HSE06 and twice with dielectric-dependent PBE0, 6 runs (100 atoms): 257 to 432 s each on 16 vCPUs (AMD EPYC, Intel Xeon).", "melt and quench of the insulator on the channel with PET-MAD, 10 runs (270 atoms): 1,008 to 3,319 s each on 16 vCPUs (AMD EPYC).", "r²SCAN relaxation of the stack in the DFT code, 10 runs (366 atoms): 170 to 353 s each on 16 vCPUs (AMD EPYC, Intel Xeon)."]}